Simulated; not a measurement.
{"formula": "TiSe2", "space_group": "P-3m1", "property": "the elastic constants, and the bulk, shear and Young's moduli", "method": {"name": "small strains, starting from the crystal as relaxed in OFR2", "program": "VASP 6.6.1", "run_in": "OFR2", "as_run": ["VASP strained the relaxed crystal, in OFR2."], "by_quantity": ["bulk modulus: OFR2, Hill's mean"], "in_general": "The cell is strained slightly along each independent direction, its atoms are relaxed, and the elastic constants are read from the stresses, in the ground state's own method and magnetic order. The moduli are Hill's means for a dense polycrystal at 0 K. They say how a perfect crystal gives at first, and nothing of when it yields or breaks. Our DFT code, VASP or ABINIT gives the forces and stresses, and our own scripts fit the constants to them. Outside our DFT code they also relax the atoms, and they correct VASP's stress for its cutoff."}, "notes": ["VASP strained the relaxed crystal, in OFR2."], "caution": "Some of these results are doubtful; see the notes after them.", "values": {"bulk_modulus_in_GPa": 32, "shear_modulus_in_GPa": 22, "Young's_modulus_in_GPa": 55}, "structure": {"cell": {"a": 3.517, "c": 6.113}, "sites": [["Ti", "1a", 0, 0, 0], ["Se", "2d", "1/3", "2/3", 0.2496]], "relaxed_in": "OFR2", "starting_structure": "a measured one from the Crystallography Open Database"}, "notes_on_the_results": {"notes": ["Elastic constants in GPa (atoms relaxed under strains of about 2%, x along a and y in the plane of a and b): C₁₁ = 114, C₁₂ = 25.8, C₁₃ = 10.3, C₃₃ = 30.4, C₄₄ = 11.3, C₁₄ = −3.3.", "A polycrystal, by Hill's mean: bulk modulus 32.2 GPa, shear modulus 22.5 GPa, Young's modulus 54.7 GPa, Poisson's ratio 0.22. The crystal is so anisotropic that the mean is only a rough guide, since Reuss's and Voigt's bounds put the bulk modulus between 25.4 and 39.0 GPa and the shear modulus between 17.5 and 27.5 GPa."]}, "run_times": {"this_calculation": ["The learned potential PET-OMat, finite-difference Hessian to precondition DFT's relaxation, 4 runs (3 atoms): 11 to 12 s each on 4 vCPUs (AMD EPYC), summing to 45 s.", "VASP, OFR2 relaxation in a fixed cell for the elastic constants, 4 runs (3 atoms, 5,292 k-points): from 5.1 min to 7.3 min (both of those: 3 steps) on 32 vCPUs, summing to 26 min.", "Together these used 14 vCPU-hours."]}}